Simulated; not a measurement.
{"formula": "Sr2TiO4", "space_group": "I4/mmm", "property": "core-level shift in X-ray photoemission", "of": {"line": "Ti 2p", "reference": "titanium, in space group 194"}, "method": {"name": "r²SCAN without spin–orbit coupling, with a core electron taken out of one atom in a supercell of 63 atoms, and the valence electrons relaxed (ΔSCF). Our own script subtracts the reference crystal's result", "program": "VASP 6.6.1, with our DFT code and pydefect 0.10.1 for a charged supercell's images", "known_error": "In our tests on 16 lines of oxides with a gap, 11 shifts were 0.4 to 1.5 eV above the measured ones, by 1.1 on average, and the others, which were Ti's and those of the narrow-gap Bi₂O₂Se, were up to 0.8 below them."}, "notes": ["The hole leaves the supercell charged. The screening part includes a correction of +0.48 eV for its periodic images, with the electrons' permittivity of 4.4 to 4.6 that our DFT code gives in r²SCAN.", "Counted from the valence band's top, as the known error's measurements of such crystals are too, a shift tells as much of that top as of the atom's charge. Counted from the Fermi level, as most spectra are, the line would lie higher by up to that top's real distance from the conduction band. The top is r²SCAN's, whose error differs between kinds of state, so a small shift between two crystals with unlike tops may be the functional's.", "A positive shift is a higher binding energy than the reference's. The initial-state part is from the level's depth in the ground state, and the screening part is positive where the hole is screened less well than in the reference. Satellites, vibrations and surfaces are left out.", "The level's depth is from the crystal's own cell, and the screening part from two runs of the supercell with the same settings, with the hole and without. There the hole's atom is a species of its own, and the others may have softer PAW files.", "The reference was calculated at its measured structure.", "The remaining notes are on the crystal's structure and ground state.", "The gap in r²SCAN is typically 20 to 30% too narrow, by our tests."], "caution": "The crystal's structure or ground state is in some doubt; see the notes after the results.", "values": {"binding_energy_from_the_valence_band_top_eV": 455.25, "binding_energy_shift_eV": 1.45, "initial_state_part_eV": -0.46, "screening_part_eV": 1.92, "counted_from": "the valence band's top", "reference_counted_from": "the Fermi level"}, "structure": {"cell": {"a": 3.889, "c": 12.586}, "sites": [["Sr", "4e", 0, 0, 0.3547], ["Ti", "2a", 0, 0, 0], ["O", "4c", 0, 0.5, 0], ["O", "4e", 0, 0, 0.1578]], "relaxed_in": "r²SCAN", "starting_structure": "a measured one from the Crystallography Open Database"}, "ground_state": {"method": "r²SCAN", "program": "our DFT code", "energy_above_hull_meV_per_atom": 0, "magnetic_order": "none"}, "notes_on_the_results": {"notes": ["The remaining notes are on the crystal's structure and ground state.", "Learned potentials relaxed some other structures of this formula and put them higher, and DFT didn't calculate them, so one may still be lower."]}, "run_times": {"this_property": ["Our DFT code, r²SCAN DFPT permittivity and Born charges with their ground state (7 atoms, 243 k-points, 400-point k-mesh for the field's response in a reduced basis): 45 s on 16 vCPUs (AMD EPYC).", "pydefect, image-charge correction: 4 s on 4 vCPUs (AMD EPYC).", "Its runs, timed or not, include those on its reference."]}}